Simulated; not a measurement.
{"formula": "La2Pd4InSb3", "space_group": "P-4m2", "property": "relaxed structure and formation energy", "method": {"name": "r²SCAN", "program": "dft", "known_error": "On compounds other than oxides and halides in our tests, it missed measured formation enthalpies by 0.06 eV per atom and volumes by 1.6% on average. Its competing phases and elements may have used any of our builds. Put on one zero, their energies agreed within 0.13 meV per atom in nine of ten, but about one magnetic run in fifty ended in another state."}, "notes": ["A learned potential took the relaxation's first steps, and DFT finished it. No distortion of lower symmetry was looked for, except any that an order of spins or orbitals brings, so the crystal may be unstable against one.", "The values with spin–orbit coupling rest on a further run, with no atom moved. All the others leave it out.", "The hull is built from a list of measured and predicted phases of these elements, in the same method. Most of those were relaxed by a learned potential and then loosely by DFT, which in a few left the potential's cell as it was.", "In our tests the cohesive energies of 22 transition metals missed by 0.4 eV per atom on average, and a compound carries its elements' errors in proportion.", "The states at the Fermi level are averaged over about 0.1 eV.", "A label such as Pd1 counts that element's sites, in the structure's order.", "Our list of phases has no other structure of this formula, so none was compared."], "values": {"formation_energy_eV_per_atom": -0.961, "energy_above_hull_meV_per_atom": 12, "cohesive_energy_eV_per_atom": 4.39, "band_gap_eV": 0.0, "states_at_fermi_level_per_eV_per_atom": 0.38, "unenhanced_sommerfeld_coefficient_mJ_per_K2_per_mol_of_atoms": 0.9, "density_g_per_cm3": 8.66, "volume_Å3_per_atom": 22.69, "magnetic_order": "none", "formation_energy_with_spin_orbit_eV_per_atom": -0.957, "band_gap_with_spin_orbit_eV": 0.0, "states_at_fermi_level_with_spin_orbit_per_eV_per_atom": 0.38, "dimensions_of_bonding": 3, "is_polar": false, "nearest_neighbours_Å": {"Pd–Sb": 2.6, "Pd–In": 2.7, "La–Sb": 3.42}, "neighbours": {"La": "6 Sb (4 at 3.42 and 2 at 3.68 Å), 8 Pd (4 at 3.46 and 4 at 3.51 Å) and 2 In at 3.68 Å [1 more Sb at 4.06 Å]", "Pd1 and Pd2": "4 Sb at 2.69 Å, 4 Pd at 3.21 Å and 4 La at 3.46 Å", "Pd3": "3 Sb (1 at 2.60 and 2 at 2.70 Å), 2 In at 2.70 Å and 4 La at 3.51 Å", "In": "4 Pd at 2.70 Å, 4 Sb at 3.21 Å and 4 La at 3.68 Å [distorted cuboctahedron]", "Sb1": "4 Pd at 2.70 Å, 4 In at 3.21 Å and 4 La at 3.68 Å [distorted cuboctahedron]", "Sb2": "5 Pd (1 at 2.60 and 4 at 2.69 Å) and 4 La at 3.42 Å [1 more La at 4.06 Å]"}, "lowest_mixture_of_other_formulas": [{"formula": "LaPd2Sb2", "space_group": "P4/nmm", "share_of_atoms": 0.5, "formation_energy_eV_per_atom": -0.955, "structure_is_from": "the Materials Project"}, {"formula": "LaPdSb", "space_group": "P6_3/mmc", "share_of_atoms": 0.3, "formation_energy_eV_per_atom": -1.268, "structure_is_from": "the Materials Project"}, {"formula": "Pd13In9", "space_group": "P-3m1", "share_of_atoms": 0.105, "formation_energy_eV_per_atom": -0.588, "structure_is_by_analogy": true}, {"formula": "Pd2In3", "space_group": "P-3m1", "share_of_atoms": 0.095, "formation_energy_eV_per_atom": -0.556, "structure_is_from": "the Materials Project"}], "energy_above_that_mixture_meV_per_atom": 12}, "structure": {"cell": {"a": 4.537, "c": 11.022}, "sites": [["La", "2g", 0, 0.5, 0.2375], ["Pd", "1a", 0, 0, 0], ["Pd", "1b", 0.5, 0.5, 0], ["Pd", "2g", 0, 0.5, 0.6334], ["In", "1c", 0.5, 0.5, 0.5], ["Sb", "1d", 0, 0, 0.5], ["Sb", "2g", 0, 0.5, 0.8692]], "relaxed_in": "r²SCAN", "before_relaxation": {"source": "a calculated one from the Alexandria database", "space_group": "P-4m2", "cell": {"a": 4.533, "c": 11.194}, "sites": [["La", "2g", 0, 0.5, 0.2361], ["Pd", "1a", 0, 0, 0], ["Pd", "1b", 0.5, 0.5, 0], ["Pd", "2g", 0, 0.5, 0.6356], ["In", "1c", 0.5, 0.5, 0.5], ["Sb", "1d", 0, 0, 0.5], ["Sb", "2g", 0, 0.5, 0.8684]]}}, "notes_on_the_results": {"notes": ["The formation energy is relative to double hcp La, fcc Pd (ferromagnetic in r²SCAN, unlike the real metal; the moments lower that metal by about 10 meV per Pd atom), tetragonal In and rhombohedral Sb.", "No lower state came from starting with parallel or opposed spins."]}, "run_times": {"relaxation_and_ground_state": ["The learned potential PET-MAD, first guess at the structure, which DFT may not use (10 atoms): 12 s on 4 vCPUs (AMD EPYC).", "r²SCAN single point, 9 runs: from 14 s (10 atoms, 144 k-points, light settings) to 51 s (20 atoms, 72 k-points, spin-polarised, light settings) on 4 vCPUs (AMD EPYC), summing to 4.5 min.", "r²SCAN single point, 2 runs (20 atoms, 72 k-points, spin-polarised, light settings): 25 to 29 s each on 16 vCPUs (AMD EPYC).", "r²SCAN relaxation (10 atoms, 192 k-points, 5 steps): 13 s on 16 vCPUs (AMD EPYC).", "r²SCAN single point with band energies (10 atoms, 196 k-points, bands at 121 k-points): 15 s on 16 vCPUs (AMD EPYC).", "r²SCAN single point with density of states (10 atoms, 147 k-points, 1,176-point k-mesh for the density of states): 14 s on 16 vCPUs (AMD EPYC).", "r²SCAN+SOC single point with density of states (10 atoms, 147 k-points, 1,176-point k-mesh for the density of states): 43 s on 16 vCPUs (AMD EPYC).", "Together these used 56 vCPU-minutes."]}}